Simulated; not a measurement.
{"title": "O₃ breaking its O–O bond, on a free monolayer of MoS₂", "sort": "an etchant's dissociation", "process": "chemical etching, by neutral molecules or atoms in a vacuum, with no ions, light or solvent", "equation": "the surface + O₃(g) → O (on 1 S) + O₂ (near the surface, with no covalent bond to it)", "notation": "A star marks an atom that is bound to the rest of the solid, a dot a dangling bond, and (g) one molecule or atom in the gas.", "surface": "a free monolayer of MoS₂.", "molecules": ["O₃, ozone"], "series": [{"series": "A molecule breaks one of its bonds on a bare surface (the surface: a free monolayer of MoS₂)", "what_changes": "the etchant", "here": "O₃"}, {"series": "A molecule breaks one of its bonds on a bare surface (the etchant: O₃)", "what_changes": "the surface and its site", "here": "a free monolayer of MoS₂"}], "method": {"slab": "The sheet has the bulk crystal's lattice, and one atom is held so that it can't drift. For this record DFT relaxed all but the 1 held atoms of the slab's 48 (Mo₁₆S₃₂), in a periodic cell of 12.69 by 12.69 Å at 120° (1.40 nm²) that is 20 Å high.", "dft": "Plane-wave PAW DFT, with a cutoff of 540 eV (around which the plane waves fade out), a 2×2 mesh of k-points shifted from Γ by 0.5 and 0.5 of a step, Gaussian smearing of 0.01 eV and a dipole correction. Each gas is one molecule in a box, at the same cutoff. Structures were converged on r²SCAN+rVV10's own forces, to 0.03 eV/Å unless a doubt says otherwise, by our optimiser, in which a learned potential only chooses the next point. Each energy is then a single point with a search for lower electronic states, magnetic ones included. The values in HSE06-D3(BJ), rev-vdW-DF2 and RPBE are such single points on r²SCAN+rVV10's structures, and not those methods' own minima or saddles. RPBE has no dispersion term, so can put a state that dispersion binds, as it does a large adsorbed molecule, far too high.", "search": "Paths were searched with the potential PET-MAD (PET-MAD-S 1.6, learned from r²SCAN without spin), with D3(BJ) added. From 2 choices of reacting atoms it relaxed 112 poses with the bonds half made, tried to climb from 16 of them to saddles, and drove the bonds from 10 other starts, and found 9 paths, repeats included. The choices were of these sorts: with only O drawn to S; with O drawn to S and O to S. 4 of the lowest paths were then tried in DFT. The record gives one that runs downhill from the gas if there is one, and otherwise the lowest, preferring those without side reactions. Each saddle has a negative curvature in DFT, and was followed down on both sides. A lower path, or another reaction altogether, may exist. Any barrier between the gas and the path's start wasn't searched for in DFT. Beside those counts, a second search from 39 new starts, with another learned potential, offered DFT two further paths. The lowest product was sought from poses of the whole gas, and then by 550 relaxations in another learned potential, with the fragments set down at random sites or as in like cases' products. DFT relaxed 4 of the forms that those searches gave. The times that are listed leave out those searches' runs on the potentials.", "zero_point_terms": "They are harmonic, from the vibrations of 7 atoms at and around the reacting bonds, with all the others held."}, "known_errors": ["This sort of step hasn't been checked against measurements. Where 17 saddles from the same search were set against experiments, mostly for small molecules on silicon and metals, r²SCAN+rVV10's energy from the gas was off by 0.38 eV on average (70% of their mean size), and too low in 16.", "In a random 44 steps with a whole barrier, a harder search from another seed moved that by a mean 0.04 eV (3%), and lowered no highest saddle by over 0.05 eV, but in two it found only a barrier 0.3 or 0.5 eV (5 or 48%) higher. Of eight with a partial or stray path, it lowered one by 1.05 eV (75% of those barriers' mean). Of 11 with no barrier, it gave a saddle in one. ", "Energies are electronic ones, extrapolated to no smearing, with no zero-point, thermal or entropy terms and no spin–orbit coupling. They hold for this slab and coverage, and the slab's size wasn't varied for this case.", "The usual search tries only some starts, at nearby pairs of sites, so for a dissociation it can miss a much easier route, such as an attack from another side or by a farther atom."], "doubts": ["Some of these results are doubtful; see the notes after them."], "reacting_bonds": {"mechanism_searched": "One O–O bond parts. The halves were drawn towards open atoms of the surface, but are free to end anywhere, or to part further.", "site_and_mechanism": "with only O drawn to S", "bonds_to_break": ["O49–O50"], "pairs_that_the_search_drew_together": ["S33–O49"]}, "outcome": "One saddle was found on the path.", "values": [{"quantity": "barrier", "definition": "The energy of the saddle less that of the path's start.", "eV": {"r²SCAN+rVV10": 0.59, "HSE06-D3(BJ)": 0.86, "rev-vdW-DF2": 0.56, "RPBE": 0.7}, "agreement": "The slab's 3 methods with dispersion span 0.30 eV, or 51% of r²SCAN+rVV10's value.", "zero_point_term_to_add_eV": {"r²SCAN+rVV10": -0.04}}, {"quantity": "saddle's energy from the gas", "definition": "The energy of the saddle less that of the reactants apart. It's negative where the saddle lies below the gas's level.", "eV": {"r²SCAN+rVV10": 0.32, "HSE06-D3(BJ)": 0.69, "rev-vdW-DF2": 0.31, "RPBE": 0.8}, "agreement": "The slab's 3 methods with dispersion agree on the sign, and span 0.38 eV, or 119% of r²SCAN+rVV10's value. RPBE, without dispersion, has the same sign as r²SCAN+rVV10.", "zero_point_term_to_add_eV": {"r²SCAN+rVV10": -0.01}}, {"quantity": "reverse barrier", "definition": "The energy of the saddle less that of the path's end.", "eV": {"r²SCAN+rVV10": 2.81, "HSE06-D3(BJ)": 3.2, "rev-vdW-DF2": 2.27, "RPBE": 2.5}, "agreement": "The slab's 3 methods with dispersion span 0.93 eV, or 33% of r²SCAN+rVV10's value.", "zero_point_term_to_add_eV": {"r²SCAN+rVV10": -0.04}}, {"quantity": "largest rise", "definition": "Each method's own largest rise from one state to a later one, between the reactants and the products, among the states that it calculated. In r²SCAN+rVV10 it's from the path's start to the saddle.", "eV": {"r²SCAN+rVV10": 0.59, "HSE06-D3(BJ)": 0.86, "rev-vdW-DF2": 0.56, "RPBE": 0.8}, "agreement": "The slab's 3 methods with dispersion span 0.30 eV, or 51% of r²SCAN+rVV10's value.", "zero_point_term_to_add_eV": {"r²SCAN+rVV10": -0.04}}, {"quantity": "adsorption energy", "definition": "The energy of the path's start less that of the reactants apart. It's negative where the gas binds, before it reacts. Only places near the reacting sites were searched.", "eV": {"r²SCAN+rVV10": -0.26, "HSE06-D3(BJ)": -0.17, "rev-vdW-DF2": -0.25, "RPBE": 0.1}, "agreement": "The slab's 3 methods with dispersion agree on the sign, and span 0.09 eV, or 35% of r²SCAN+rVV10's value. RPBE, without dispersion, has the opposite sign to r²SCAN+rVV10.", "zero_point_term_to_add_eV": {"r²SCAN+rVV10": 0.04}}, {"quantity": "reaction energy", "definition": "The energy of the path's end less that of the reactants apart. It's negative where the step releases energy. The product is the minimum in which this path ends, and may not be the lowest.", "eV": {"r²SCAN+rVV10": -2.48, "HSE06-D3(BJ)": -2.5, "rev-vdW-DF2": -1.96, "RPBE": -1.7}, "agreement": "The slab's 3 methods with dispersion agree on the sign, and span 0.54 eV, or 22% of r²SCAN+rVV10's value. RPBE, without dispersion, has the same sign as r²SCAN+rVV10.", "zero_point_term_to_add_eV": {"r²SCAN+rVV10": 0.04}}], "rate_constants": {"about": "log₁₀ of rates in s⁻¹ over one saddle at one site, by harmonic transition-state theory. Each takes its method's energies, and r²SCAN+rVV10's quantum vibrations of the atoms that the zero-point terms cover, with those under 50 cm⁻¹ raised to that. The spread is that of the methods with dispersion. It isn't the whole error, since tunnelling, other paths, anharmonic motion and the other atoms' entropy are left out. None is given where a barrier is too low for the theory, or from a molecule that the method binds by under 3kT. They haven't been checked against measurements, and aren't rates of growth or etching.", "tables": [{"of": "From the gas over the saddle. It's for a free site and an ideal gas at 1 Torr, and holds while adsorbed molecules mostly desorb again. None is given where they would mostly fill the site.", "rates": [{"celsius": 25, "log10_per_second": {"r²SCAN+rVV10": -3.4, "HSE06-D3(BJ)": -9.6, "rev-vdW-DF2": -3.1, "RPBE": -11.5}, "spread_in_decades": 6.5}, {"celsius": 250, "log10_per_second": {"r²SCAN+rVV10": -0.6, "HSE06-D3(BJ)": -4.2, "rev-vdW-DF2": -0.5, "RPBE": -5.3}, "spread_in_decades": 3.7}, {"celsius": 600, "log10_per_second": {"r²SCAN+rVV10": 1.0, "HSE06-D3(BJ)": -1.1, "rev-vdW-DF2": 1.1, "RPBE": -1.8}, "spread_in_decades": 2.2}]}, {"of": "From the path's start over the saddle. The molecule can desorb instead, so this doesn't rank gases by how readily they react.", "rates": [{"celsius": 25, "log10_per_second": {"r²SCAN+rVV10": 3.2, "HSE06-D3(BJ)": -1.5, "rev-vdW-DF2": 3.7, "RPBE": null}, "spread_in_decades": 5.2}, {"celsius": 250, "log10_per_second": {"r²SCAN+rVV10": 7.3, "HSE06-D3(BJ)": null, "rev-vdW-DF2": 7.6, "RPBE": null}}, {"celsius": 600, "log10_per_second": {"r²SCAN+rVV10": 9.5, "HSE06-D3(BJ)": null, "rev-vdW-DF2": null, "RPBE": null}}]}, {"of": "Backwards from the path's end over the saddle.", "rates": [{"celsius": 25, "log10_per_second": {"r²SCAN+rVV10": -34.9, "HSE06-D3(BJ)": -41.4, "rev-vdW-DF2": -25.7, "RPBE": -29.6}, "spread_in_decades": 15.7}, {"celsius": 250, "log10_per_second": {"r²SCAN+rVV10": -14.8, "HSE06-D3(BJ)": -18.5, "rev-vdW-DF2": -9.5, "RPBE": -11.8}, "spread_in_decades": 9.0}, {"celsius": 600, "log10_per_second": {"r²SCAN+rVV10": -4.0, "HSE06-D3(BJ)": -6.3, "rev-vdW-DF2": -0.9, "RPBE": -2.3}, "spread_in_decades": 5.4}]}]}, "notes": ["A separate search over sites and conformers found no product of this equation alone that lies more than 0.05 eV below this path's.", "In HSE06-D3(BJ) the atoms' moments differ much from r²SCAN+rVV10's in the path's start."], "states": {"about": "All of these are r²SCAN+rVV10's, unless a key names another method. An atom's number is its place in the cell, and a bonded neighbour is any atom within about 1.3 times the sum of the covalent radii, which at a saddle can be a mere contact. Energies count from the surface before the step, with any arriving gas far away. An imaginary wavenumber is from DFT's curvature along a direction that the optimiser's model gave, so its size is a lower limit. Stiff vibrations are the harmonic ones above 1300 cm⁻¹, of the atoms around the reacting bonds alone. Atoms' moments are Hirshfeld's. A slab's gap and edges are those of the whole thin slab at its k-points, surface states and underside included, so they aren't the material's own. Those points omit Γ, so they can overstate even the slab's gap, and serve only to compare states. Where a molecule has no bound empty level, its LUMO is a state of its box. The dipole is the whole cell's, and is positive where its positive end is on top.", "in_order": [{"state": "the surface before the step", "is": "a minimum", "bonded_neighbours_Å": {"S33": "Mo20 2.40, Mo21 2.40, Mo17 2.40"}, "bader_charges_e": {"S33": -0.66}, "gap_eV": {"r²SCAN+rVV10": 1.85, "HSE06-D3(BJ)": 2.28}, "band_edges_from_the_vacuum_eV": {"r²SCAN+rVV10": {"highest_filled": -6.19, "lowest_empty": -4.34}, "HSE06-D3(BJ)": {"highest_filled": -6.44, "lowest_empty": -4.16}}, "dipole_e_Å": 0.0}, {"state": "the arriving gas", "is": "a molecule of O₃", "lengths_Å": {"O49–O50": 1.27}, "bonded_neighbours_Å": {"O49": "O50 1.27", "O50": "O51 1.27, O49 1.27"}, "bader_charges_e": {"O49": -0.1, "O50": 0.21}, "moments_muB": {"molecule": 0.0, "O49": -0.34, "O51": 0.34}, "homo_lumo_gap_eV": {"r²SCAN+rVV10": 2.37, "HSE06-D3(BJ)": 4.42}}, {"state": "the path's start", "is": "a minimum", "energy_eV": -0.26, "lengths_Å": {"O49–O50": 1.27, "S33–O49": 2.97}, "bonded_neighbours_Å": {"S33": "Mo21 2.39, Mo20 2.39, Mo17 2.39", "O49": "O50 1.27", "O50": "O49 1.27, O51 1.27"}, "bader_charges_e": {"S33": -0.62, "O49": -0.16, "O50": 0.2, "sum over the atoms from the gas": -0.11}, "gap_eV": {"r²SCAN+rVV10": 0.6, "HSE06-D3(BJ)": 1.58}, "dipole_e_Å": -0.09}, {"state": "the saddle", "is": "a saddle", "energy_eV": 0.32, "lengths_Å": {"O49–O50": 1.56, "S33–O49": 1.86}, "imaginary_wavenumber_per_cm": 454, "bonded_neighbours_Å": {"S33": "O49 1.86, Mo17 2.37, Mo20 2.37, Mo21 2.40", "O49": "O50 1.56, S33 1.86", "O50": "O51 1.24, O49 1.56"}, "bader_charges_e": {"S33": -0.28, "O49": -0.43, "O50": 0.09, "sum over the atoms from the gas": -0.46}, "moments_muB": {"cell": 0.0, "O51": 0.48, "O50": 0.3, "O49": -0.28, "S33": -0.16}, "gap_eV": {"r²SCAN+rVV10": 0.77, "HSE06-D3(BJ)": 1.31}, "dipole_e_Å": -0.24}, {"state": "the path's end", "is": "a minimum", "energy_eV": -2.48, "lengths_Å": {"O49–O50": 3.14, "S33–O49": 1.47}, "stiff_vibrations_per_cm": [1626], "bonded_neighbours_Å": {"S33": "O49 1.47, Mo21 2.37, Mo20 2.37, Mo17 2.37", "O49": "S33 1.47", "O50": "O51 1.20"}, "bader_charges_e": {"S33": 0.55, "O49": -1.22, "O50": -0.01, "sum over the atoms from the gas": -1.23}, "moments_muB": {"cell": 2.0, "O51": 1.0, "O50": 0.99}, "gap_eV": {"r²SCAN+rVV10": 1.86, "HSE06-D3(BJ)": 2.24}, "dipole_e_Å": -0.21}]}, "structures": {"about": "Positions in Å of the reacting groups and the atoms that hold them, with the vacuum along +z. The minima and saddles are r²SCAN+rVV10's. The slab is periodic in its plane, so two bonded atoms may be printed a cell apart.", "the path's start": "Mo17 0.00 1.83 7.56; Mo20 1.59 -0.92 7.56; Mo21 3.18 1.83 7.56; S33 1.59 0.92 9.10; O49 0.67 0.31 11.85; O50 0.69 1.56 12.06; O51 1.79 2.16 11.83", "the saddle": "Mo17 0.00 1.83 7.56; Mo20 1.59 -0.92 7.56; Mo21 3.19 1.84 7.55; S33 1.58 0.91 9.07; O49 1.32 0.58 10.88; O50 0.63 1.75 11.66; O51 1.42 2.64 12.00", "the path's end": "Mo17 -0.03 1.85 7.53; Mo20 1.59 -0.95 7.53; Mo21 3.20 1.85 7.53; S33 1.59 0.92 8.99; O49 1.59 0.92 10.47; O50 -0.51 2.36 12.30; O51 0.46 3.05 12.52"}, "notes_on_the_results": {"doubts": ["The total spin changes between the saddle and the path's end. The crossing between the spin states wasn't calculated, and may lie higher or slow the step.", "The program warned of the electronic state or energy of the path's end (uncompensated moments)."]}, "run_times": ["search for the step's paths with the learned potential PET-MAD and D3(BJ) (51 atoms): 646 s on 16 vCPUs (Intel Xeon).", "starts for a second search with the learned potential PET-MAD and D3(BJ) (51 atoms): 161 s on 8 vCPUs (Intel Xeon).", "searches for saddles and their ends with a learned potential, and not DFT (51 atoms): 80 s on one shared H100.", "single points on a second search's paths with the learned potential PET-MAD and D3(BJ) (51 atoms): 48 s on 4 vCPUs (AMD EPYC).", "r²SCAN+rVV10 relaxation, with the learned potential PET-MAD choosing the steps, 8 runs (48 to 51 atoms): 56 to 860 s each on 16 vCPUs (AMD EPYC, AMD EPYC 9755, Intel Xeon).", "r²SCAN+rVV10 single point, with a search for lower electronic states, 11 runs (48 to 51 atoms): 186 to 591 s each on 16 vCPUs (AMD EPYC, AMD EPYC 9755, Intel Xeon, Intel Xeon 6975P-C, Intel Xeon Platinum 8488C).", "r²SCAN+rVV10 relaxation of a molecule in the DFT code, with the learned potential PET-MAD choosing the steps, 2 runs (3 atoms): 35 to 133 s each on 8 vCPUs (AMD EPYC).", "r²SCAN+rVV10 single point of a molecule in the DFT code, with a search for lower electronic states, 2 runs (3 atoms): 69 to 90 s each on 8 vCPUs (AMD EPYC).", "r²SCAN+rVV10 search for saddles and their ends in the DFT code, with the learned potential PET-MAD choosing the steps (51 atoms): 3,525 s on 16 vCPUs (Intel Xeon).", "rev-vdW-DF2 single point of a molecule in the DFT code, with a search for lower electronic states (3 atoms): 36 s on 8 vCPUs (AMD EPYC).", "RPBE single point of a molecule in the DFT code, with a search for lower electronic states (3 atoms): 18 s on 8 vCPUs (AMD EPYC).", "HSE06-D3(BJ) single point of a molecule in the DFT code, with a search for lower electronic states (3 atoms): 30 s on 8 vCPUs (AMD EPYC).", "rev-vdW-DF2 single point, with a search for lower electronic states (48 atoms): 99 s on 16 vCPUs (Intel Xeon).", "RPBE single point, with a search for lower electronic states (48 atoms): 111 s on 16 vCPUs (Intel Xeon).", "HSE06-D3(BJ) single point, with a search for lower electronic states (48 atoms): 597 s on 16 vCPUs (Intel Xeon 6975P-C).", "rev-vdW-DF2 single points on 3 structures in the DFT code, with a search for lower electronic states (51 atoms): 541 s on 16 vCPUs (Intel Xeon).", "RPBE single points on 3 structures in the DFT code, with a search for lower electronic states (51 atoms): 540 s on 16 vCPUs (Intel Xeon).", "HSE06-D3(BJ) single points on 3 structures in the DFT code, with a search for lower electronic states (51 atoms): 2,878 s on 16 vCPUs (AMD EPYC 9755).", "r²SCAN+rVV10 force constants by finite differences in the DFT code, 4 runs (48 to 51 atoms): 303 to 2,925 s each on 16 vCPUs (AMD EPYC, Intel Xeon).", "r²SCAN+rVV10 force constants by finite differences in the DFT code (3 atoms): 182 s on 8 vCPUs (AMD EPYC)."]}